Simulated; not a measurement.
{"formula": "BiSb", "space_group": "Pmma", "property": "Bader charges", "method": {"name": "r²SCAN+rVV10, with Bader's analysis of the density", "program": "our DFT code", "known_error": "In our tests on over 100 crystals, our DFT code's and VASP's mean charges of an element differed by 0.01 e in the median, and by about 0.3 e at most, in perchlorates, where our DFT code's match a calculation with all the electrons."}, "notes": ["A Bader charge is not an oxidation state: in a salt it's usually smaller, and in an alloy it also counts how the atoms share the space.", "Our own script averages the atoms' charges, and gives any maximum of the density on a bond between two like atoms of a non-metal or metalloid to those atoms.", "Electrons between the atoms, as in an electride, count as an atom's unless the density has a maximum there.", "The values leave out spin–orbit coupling."], "caution": "The crystal's structure or ground state is in some doubt; see the notes after the results.", "values": {"mean_charges_e": {"Bi": 0.08, "Sb": -0.08}, "mean_basin_volumes_Å3": {"Bi": 33.3, "Sb": 33.3}}, "structure": {"cell": {"a": 4.369, "b": 6.327, "c": 4.818}, "sites": [["Bi", "2e", 0.25, 0, 0.2161], ["Sb", "2f", 0.25, 0.5, 0.3025]], "relaxed_in": "r²SCAN+rVV10", "starting_structure": "a calculated one from the Alexandria database"}, "ground_state": {"method": "r²SCAN+rVV10", "program": "our DFT code", "energy_above_hull_meV_per_atom": 27, "magnetic_order": "none"}, "notes_on_the_results": {"notes": ["The remaining notes are on the crystal's structure and ground state.", "The crystal lies 27 meV per atom above another structure of this formula, one from the Materials Project in space group R3m."]}, "run_times": {"this_property": ["Our DFT code, r²SCAN+rVV10 single point with Bader charges (4 atoms, 1,540 k-points): 14 s on 16 vCPUs (Intel Xeon)."]}}